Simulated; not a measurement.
{"formula": "SrRhPF", "space_group": "P4/nmm", "property": "orbital make-up of the electronic states", "method": {"name": "r²SCAN, with Löwdin's projections of the states", "program": "our DFT code", "known_error": "In our tests on 61 crystals, our DFT code and VASP agreed within 0.05 eV on a centre and 1 point on a share nine times in ten, but another choice of orbitals often changes a share by 10 to 60% of itself, and typically moves a centre by 0.1 eV, or by 0.3 for an early metal's d and 0.7 for a metal's p."}, "notes": ["Our DFT code projects the states on free atoms' orbitals, made orthogonal by Löwdin's method, and our own script averages over energy, so counts and shares are approximate.", "A shell's centre is the mean energy of the middle 80% of its filled states, over all its element's atoms, and its marks are the means around their 10% and 90% points. Its count includes its share of the bonds, so a formally empty shell has one too.", "What a shell has below the lowest energy that is counted, as in the 2s bands of N, O and F, is left out, so its count can be short.", "Energies are from the Fermi level, and states are counted down to −12 eV. A shell may have gaps between its marks, so its centre is a mean and needn't be a level. Weight in a distant band can pull a mark far out, and the centre too.", "Densities of states are of both spins, and are converged to about 5%, except beside narrow peaks and in dips. Those at the Fermi level are averaged over about 0.1 eV, so beside a steep edge they take in its tail.", "The rest of the states lies in shells that aren't named, such as most elements' outer s, or in no orbital, as between the atoms. Most metals' empty p shells aren't projected on, so their neighbours' counts and shares take in part of that weight.", "The empty d shell of Sr is projected on for the shares, and not for the counts.", "The d shell of Sr is wide enough to take in part of the neighbours' states, so its weight at the Fermi level can be too high."], "caution": "The crystal's structure or ground state is in some doubt; see the notes after the results.", "values": {"filled_shells": {"Rh 4d": {"electrons_per_atom": 8.3, "centre_eV": -3.81, "lower_mark_eV": -6.1, "upper_mark_eV": -1.7}, "P 3p": {"electrons_per_atom": 3.8, "centre_eV": -4.51, "lower_mark_eV": -6.5, "upper_mark_eV": -1.2}, "F 2p": {"electrons_per_atom": 5.8, "centre_eV": -6.92, "lower_mark_eV": -7.4, "upper_mark_eV": -6.3}}, "states_at_the_fermi_level_per_eV_per_atom": 0.31, "mean_states_per_eV_per_atom_in_ranges_from_the_fermi_level": {"−1.5 to 0 eV": 0.2, "−0.3 to 0 eV": 0.36, "0 to 0.3 eV": 0.36, "0 to 1.5 eV": 0.44}, "shares_at_the_fermi_level_percent": {"Rh 4d": 49, "P 3p": 31, "Sr 4d": 12, "F 2p": 1, "the rest": 8}, "states_at_the_fermi_level_per_eV_per_atom_of_its_element": {"Sr 4d": 0.15, "Rh 4d": 0.6, "P 3p": 0.38, "F 2p": 0.009}}, "structure": {"origin_choice": 2, "cell": {"a": 4.033, "c": 8.614}, "sites": [["Sr", "2c", 0.25, 0.25, 0.3354], ["Rh", "2a", 0.75, 0.25, 0], ["P", "2c", 0.25, 0.25, 0.8598], ["F", "2b", 0.75, 0.25, 0.5]], "relaxed_in": "r²SCAN", "starting_structure": "a calculated one from the Alexandria database"}, "ground_state": {"method": "r²SCAN", "program": "our DFT code", "energy_above_hull_meV_per_atom": 7, "magnetic_order": "ferromagnetic", "kind_of_order_is_decided_in_this_method": false}, "notes_on_the_results": {"notes": ["Within 1.5 eV of the Fermi level the density of states, per eV and atom and averaged over about 0.1 eV, is highest (0.55) at +0.35 eV. It stays above half of that from −0.33 to +1.33 eV. Within 1.5 eV of the Fermi level it is lowest (0.096) at −0.95 eV.", "The remaining notes are on the crystal's structure and ground state.", "The magnetic order is undecided, since the lowest states are too close to rank with confidence. DFT often gives a metal weak moments that the real one lacks, so this one's may not be real."]}, "run_times": {"this_property": ["Our DFT code, r²SCAN single point with density of states, 4 runs (8 atoms, 2,048-point k-mesh for the density of states, spin-polarised): from 26 s (324 k-points) to 42 s (1,183 k-points) on 16 vCPUs (AMD EPYC), summing to 2.5 min.", "Of these, the runs added for the analysis of the shells (methods run: r²SCAN) used 22 vCPU-minutes.", "Of these, the runs added for the analysis of the Fermi level (methods run: r²SCAN) used 17 vCPU-minutes.", "A calculation may also rest on runs that weren't added for it."]}}